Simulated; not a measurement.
{"material": "amorphous Sb₂₃Ge₉In₅Se₆₃", "family": "infrared chalcogenide glasses", "design": {"base": "Se", "second": "In", "second_percent": 5, "third": "Sb", "third_percent": 23, "fourth": "Ge", "fourth_percent": 9}, "nominal_atomic_percent": {"Ge": 9.0, "In": 5.0, "Sb": 23.0, "Se": 63.0}, "method": "One cell of this glass, which learned potentials quenched from the melt and DFT then relaxed. One cell's values scatter about the glass's. The melts were cooled under a load, which was chosen to bring six trial glasses near their measured densities. So fast a quench leaves more disorder than a real glass has, and the composition may really crystallise or unmix. VASP then calculated the cells in r²SCAN+rVV10 at one k-point, without spin. A cell counts as relaxed if no force is over 0.15 eV/Å. A learned potential proposes how the ions follow a strain or a field, and directions in which it slides are pinned. That can leave one cell's modulus a fifth too high. The moduli are Voigt's averages, an upper bound. Neighbours are counted within 0.4 Å of the sum of their covalent radii but not across four-membered rings, and their means are over the atoms. The mean bond length averages each kind of bond's median. The formation energy is from the elements' crystals and molecules, whose runs had their own cutoff and k-meshes, with no correction. The electrons' responses are plain r²SCAN's. The spectrum is of independent electrons on a finer mesh, with the empty bands raised by HSE06's shift. Tauc's line is fitted where α is 100,000 to 400,000 per cm. The index is at 1550 nm, from that spectrum alone. The index leaves out the defects' absorption, below the Tauc gap or under 0.25 eV in r²SCAN. A nearly gapless cell's index can be a fifth from the others'.", "check_against_measurements": {"summary": "Against measurements on chalcogenide films and glasses, this method's mean error, and its root-mean-square error in a change, were: density 3% low and 4% (32 cases, and 1 with no value); Young's modulus 14% low and 20% (32 cases); index 7% high and 11% (18 cases); dielectric constant κ 4% high and 24% (8 cases, and 2 with no value); Tauc gap 22% low and 29% (27 cases). Over amorphous materials of all sorts, they were 1% high and 2% for 50 bond lengths, and 1% high and 13% for 53 coordination numbers. Between like materials the Tauc gap did no better than predicting no change. There were too few cases to judge dielectric constant κ. No formation energy or thermal conductivity was compared.", "properties": {"density": {"bar": "met", "least_change_taken_as_resolved": "10%"}, "Young's modulus": {"bar": "missed, with an error in a change of 20%, against a bar of 13% and 44% for predicting no change", "least_change_taken_as_resolved": "22%"}, "refractive index": {"bar": "missed, with an error in a change of 11%, against a bar of 3.5% and 22% for predicting no change", "least_change_taken_as_resolved": "13%"}, "mean bond length": {"bar": "missed, with an error in a change of 2.7% among films, against a bar of 2% and 22% for predicting no change", "least_change_taken_as_resolved": "4%"}, "mean coordination number": {"bar": "missed, with an error in a change of 13% (15% among films), against a bar of 10% and 69% for predicting no change", "least_change_taken_as_resolved": "17%"}}, "failed": {"Tauc gap, between like materials": "an error in a change of 29%, against a bar of 9% and 24% for predicting no change"}}, "atoms_in_the_cell": {"Ge": 9, "In": 5, "Sb": 23, "Se": 63}, "density_g_per_cm3": 4.905, "youngs_modulus_gpa": 20.16, "mean_coordination": 2.76, "mean_bond_length_angstrom": 2.578, "formation_energy_ev_per_atom": -0.239, "static_dielectric_constant": 17.38, "refractive_index": 2.895, "tauc_gap_ev": 1.608, "bulk_modulus_gpa": 17.009, "shear_modulus_gpa": 7.739, "electronic_dielectric_constant": 9.003, "hse06_gap_between_levels_at_gamma_ev": 0.743, "failures": [], "structure_from_the_learned_potential": {"cubic_cell_side_angstrom": 14.406, "positions_angstrom": {"Ge": [[3.68, 8.19, 4.38], [9.35, 1.319, 5.902], [2.512, 1.08, 13.007], [5.919, 7.864, 10.946], [9.25, 10.624, 2.022], [6.834, 9.865, 7.5], [3.575, 12.332, 0.038], [5.705, 0.405, 10.809], [4.902, 5.599, 1.951]], "In": [[5.062, 11.207, 3.761], [2.579, 10.473, 6.571], [14.101, 7.392, 11.882], [11.39, 12.635, 4.318], [14.276, 10.058, 9.156]], "Sb": [[11.872, 6.795, 9.118], [9.585, 1.149, 12.858], [4.194, 5.645, 12.715], [1.749, 3.765, 1.627], [6.652, 13.612, 1.724], [12.258, 12.076, 12.322], [13.632, 6.538, 3.344], [5.075, 3.885, 8.4], [5.696, 11.296, 11.096], [2.375, 13.172, 9.273], [0.232, 13.89, 0.561], [6.484, 3.598, 4.692], [12.76, 4.259, 6.248], [8.585, 14.305, 8.791], [1.558, 3.505, 7.984], [1.537, 8.584, 0.229], [13.69, 1.45, 3.68], [13.941, 12.905, 6.825], [9.14, 6.675, 6.495], [9.858, 3.058, 2.062], [10.384, 10.007, 7.72], [10.724, 7.418, 0.914], [11.731, 4.298, 13.27]], "Se": [[13.322, 4.397, 1.971], [10.139, 3.295, 11.496], [7.469, 1.868, 10.199], [11.78, 9.811, 10.067], [0.274, 7.385, 9.343], [11.016, 6.766, 3.414], [13.8, 8.586, 1.735], [6.945, 9.364, 12.435], [9.53, 5.123, 0.149], [2.532, 10.231, 3.815], [3.813, 0.284, 0.424], [9.1, 6.822, 9.019], [8.284, 10.916, 9.045], [9.172, 11.992, 0.057], [6.715, 13.32, 12.393], [10.581, 1.355, 7.915], [7.571, 2.079, 1.627], [10.111, 10.66, 12.771], [4.467, 3.437, 1.185], [13.939, 13.216, 3.758], [11.346, 1.673, 0.361], [2.273, 13.247, 6.63], [13.993, 12.792, 9.469], [0.75, 5.235, 6.21], [3.603, 2.432, 6.793], [7.965, 12.032, 3.443], [3.055, 5.285, 9.21], [7.352, 0.239, 6.477], [5.307, 11.398, 6.536], [10.973, 12.459, 6.931], [11.2, 10.309, 3.257], [11.584, 6.677, 11.991], [11.192, 14.273, 11.273], [12.398, 12.657, 0.437], [7.0, 5.576, 3.091], [13.697, 1.729, 6.28], [12.367, 4.185, 8.793], [6.541, 5.64, 11.351], [9.04, 3.605, 5.313], [5.866, 8.686, 3.748], [10.409, 0.609, 3.909], [8.383, 8.505, 1.395], [5.415, 11.204, 0.95], [1.202, 6.183, 13.637], [8.385, 9.204, 5.778], [11.766, 7.326, 6.441], [5.059, 7.204, 0.253], [0.155, 9.77, 12.759], [2.58, 10.555, 9.298], [0.829, 13.932, 12.376], [1.041, 2.801, 13.68], [1.603, 11.756, 1.189], [5.223, 13.512, 8.931], [3.017, 6.136, 3.362], [5.966, 5.458, 6.483], [5.567, 8.177, 8.578], [14.17, 10.287, 6.494], [4.938, 13.856, 3.628], [3.323, 11.567, 12.227], [1.84, 1.736, 3.257], [3.034, 7.872, 6.59], [3.587, 7.855, 11.493], [3.942, 1.958, 11.328]]}}, "structure_relaxed_by_dft": {"cubic_cell_side_angstrom": 14.499, "positions_angstrom": {"Ge": [[3.745, 8.09, 4.537], [9.449, 1.255, 5.915], [2.616, 1.098, 13.146], [5.911, 7.901, 11.083], [9.257, 10.699, 2.111], [6.768, 9.878, 7.67], [3.585, 12.394, 0.082], [5.738, 0.354, 10.931], [5.189, 5.602, 2.086]], "In": [[5.058, 11.148, 3.901], [2.585, 10.472, 6.641], [14.297, 7.432, 11.853], [11.363, 12.651, 4.411], [14.368, 10.125, 9.182]], "Sb": [[12.014, 6.944, 9.045], [9.432, 1.253, 12.673], [4.185, 5.626, 12.86], [1.801, 3.607, 1.798], [6.589, 13.596, 1.995], [12.195, 12.285, 12.417], [13.963, 6.722, 3.367], [5.297, 3.959, 8.653], [5.719, 11.329, 11.204], [2.355, 13.211, 9.378], [0.284, 14.003, 0.494], [6.733, 3.756, 4.987], [13.029, 4.342, 6.1], [8.571, 14.309, 8.82], [1.78, 3.379, 7.997], [1.608, 8.725, 0.053], [13.609, 1.311, 3.629], [14.02, 13.002, 6.9], [9.2, 6.675, 6.472], [9.132, 3.557, 1.611], [10.301, 9.89, 7.836], [10.925, 7.713, 0.966], [11.749, 4.284, 13.222]], "Se": [[13.838, 4.456, 2.036], [10.097, 3.463, 11.448], [7.525, 1.811, 10.253], [11.821, 9.816, 10.042], [0.284, 7.44, 9.271], [11.333, 6.519, 3.24], [14.03, 8.701, 1.716], [6.977, 9.403, 12.542], [9.686, 5.551, 14.378], [2.578, 10.085, 3.828], [3.821, 0.245, 0.508], [9.23, 6.923, 8.997], [8.219, 10.935, 9.19], [9.172, 12.185, 0.229], [6.726, 13.359, 12.516], [10.641, 1.152, 7.952], [7.012, 3.168, 0.046], [10.028, 10.921, 12.955], [5.081, 3.275, 1.43], [13.912, 13.216, 3.832], [10.876, 1.973, 0.368], [2.233, 13.338, 6.741], [14.073, 12.811, 9.543], [1.014, 5.009, 6.126], [3.963, 2.461, 6.942], [7.919, 11.964, 3.629], [3.124, 5.169, 9.355], [7.372, 0.324, 6.53], [5.258, 11.4, 6.661], [11.041, 12.265, 7.025], [11.258, 10.343, 3.235], [11.778, 6.674, 11.865], [11.242, 14.487, 11.305], [12.422, 13.011, 0.374], [7.321, 5.621, 3.214], [13.446, 1.742, 6.203], [12.464, 4.372, 8.625], [6.511, 5.654, 11.432], [9.321, 3.587, 5.356], [5.948, 8.644, 3.935], [10.268, 0.462, 3.831], [8.493, 8.552, 1.474], [5.515, 11.364, 1.044], [1.21, 6.259, 13.708], [8.346, 9.213, 5.916], [11.735, 7.772, 6.44], [5.187, 7.123, 0.322], [0.063, 9.838, 12.777], [2.576, 10.603, 9.394], [0.925, 14.09, 12.44], [1.172, 2.836, 13.852], [1.591, 11.818, 1.212], [5.204, 13.614, 9.036], [3.344, 5.895, 3.597], [6.264, 5.629, 6.73], [5.459, 8.229, 8.75], [14.306, 10.405, 6.498], [4.812, 13.812, 3.79], [3.36, 11.539, 12.407], [1.698, 1.587, 3.391], [2.942, 7.841, 6.69], [3.578, 7.847, 11.711], [4.091, 2.011, 11.523]]}}, "run_times": ["melt and quench on a learned NEP in LAMMPS, and an anneal on PET-MAD-S 1.6, 6 runs (100 atoms): 1,105 to 1,204 s each on 4 vCPUs (AMD EPYC).", "r²SCAN+rVV10 relaxation in VASP, 6 runs (100 atoms): 824 to 1,735 s each on 16 vCPUs (AMD EPYC).", "r²SCAN response to a field in VASP, with no result: 100 s on 16 vCPUs (Intel Xeon).", "r²SCAN+rVV10 elastic constants in VASP, 6 runs (100 atoms): 727 to 1,168 s each on 16 vCPUs (AMD EPYC, Intel Xeon).", "HSE06 levels in VASP, 4 runs (100 atoms): 175 to 260 s each on 16 vCPUs (AMD EPYC).", "r²SCAN optical spectrum in VASP, 4 runs (100 atoms): 334 to 830 s each on 16 vCPUs (AMD EPYC, Intel Xeon).", "r²SCAN response to a field in VASP, 3 runs (100 atoms): 2,503 to 3,694 s each on 16 vCPUs (AMD EPYC, Intel Xeon).", "r²SCAN+rVV10 force constants in VASP, 3 runs (100 atoms): 423 to 725 s each on 16 vCPUs (AMD EPYC, Intel Xeon)."]}